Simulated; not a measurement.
{"material": "amorphous Ge₁₆Sb₁₆Se₆₈", "family": "infrared chalcogenide glasses", "design": {"base": "Se", "second": "Sb", "second_percent": 16, "third": "Ge", "third_percent": 16, "fourth": null, "fourth_percent": 0}, "nominal_atomic_percent": {"Ge": 16.0, "Sb": 16.0, "Se": 68.0}, "method": "A learned potential (a NEP) cooled 6 melts of about 100 atoms (starting temperature 1200 K) at 0.7 K/ps, under 0.3 GPa, and another, PET-MAD, annealed them. r²SCAN+rVV10 then relaxed each glass's atoms and volume at 0 K. The melts were cooled under a load, which was chosen to bring six trial glasses near their measured densities. So fast a quench leaves more disorder than a real glass has, and the composition may really crystallise or unmix. The cells were relaxed in r²SCAN+rVV10 at one k-point, without spin, first by VASP and then more tightly by our DFT code, which moved a cell's atoms by up to 1.19 Å. The density, the neighbours, the spectrum and HSE06's levels are our DFT code's, of the cells as it left them. The moduli, the formation energy and any dielectric constant are VASP's, of the cells as VASP had left them. A cell counts as relaxed if no force is over 0.15 eV/Å. A learned potential proposes how the ions follow a strain or a field, and directions in which it slides are pinned. That can leave one cell's modulus a fifth too high. The moduli are Voigt's averages, an upper bound. Neighbours are counted within 0.4 Å of the sum of their covalent radii but not across four-membered rings, and their means are over the atoms. The mean bond length averages each kind of bond's median. The formation energy is from the elements' crystals and molecules, whose runs had their own cutoff and k-meshes, with no correction. The electrons' responses are plain r²SCAN's. The spectrum is our DFT code's, of independent electrons on a 2×2×2 mesh, with the empty bands raised by HSE06's shift. Tauc's line is fitted where α is 100,000 to 400,000 per cm. The index is at 1550 nm, from that spectrum alone. The index leaves out the defects' absorption, below the Tauc gap or under 0.25 eV in r²SCAN. From that cut up to the foot of the range of Tauc's fit, or to 0.2 eV above the cut if that is higher, ε₂ is capped by a curve of Tauc's form, (1 − cut/E)², which is scaled to meet the spectrum there, so that ε₂ falls to zero with no step. That shape is a choice. The index's standard error holds the cut and the cap still. A nearly gapless cell's index can be a fifth from the others'. In plain r²SCAN the mean gap of the cells is 1.12 eV at Γ, but 1.03 eV on the spectrum's mesh, so a gap at Γ can overstate a cell's band gap.", "check_against_measurements": {"summary": "Against measurements on chalcogenide films and glasses, this method's mean error, and its root-mean-square error in a change, were: density 3% low and 4% (32 cases, and 1 with no value); Young's modulus 14% low and 20% (32 cases); index 7% high and 11% (18 cases); dielectric constant κ 4% high and 24% (8 cases, and 2 with no value); Tauc gap 22% low and 29% (27 cases). Over amorphous materials of all sorts, they were 1% high and 2% for 50 bond lengths, and 1% high and 13% for 53 coordination numbers. Between like materials the Tauc gap did no better than predicting no change. There were too few cases to judge dielectric constant κ. No formation energy or thermal conductivity was compared. The check didn't have the cap on the spectrum, or our DFT code's relaxation, spectra and levels, so the errors with those are untested.", "properties": {"density": {"bar": "met", "least_change_taken_as_resolved": "10%"}, "Young's modulus": {"bar": "missed, with an error in a change of 20%, against a bar of 13% and 44% for predicting no change", "least_change_taken_as_resolved": "22%"}, "refractive index": {"bar": "missed, with an error in a change of 11%, against a bar of 3.5% and 22% for predicting no change", "least_change_taken_as_resolved": "13%"}, "mean bond length": {"bar": "missed, with an error in a change of 2.7% among films, against a bar of 2% and 22% for predicting no change", "least_change_taken_as_resolved": "4%"}, "mean coordination number": {"bar": "missed, with an error in a change of 13% (15% among films), against a bar of 10% and 69% for predicting no change", "least_change_taken_as_resolved": "17%"}}, "failed": {"Tauc gap, between like materials": "an error in a change of 29%, against a bar of 9% and 24% for predicting no change"}}, "density_g_per_cm3": {"mean": 4.557, "standard_error": 0.017, "cells": 6}, "youngs_modulus_gpa": null, "refractive_index": {"mean": 2.691, "standard_error": 0.018, "cells": 6}, "static_dielectric_constant": {"mean": 12.846, "standard_error": 0.422, "cells": 3}, "tauc_gap_ev": {"mean": 1.646, "standard_error": 0.039, "cells": 6}, "mean_coordination": {"mean": 2.513, "standard_error": 0.007, "cells": 6}, "mean_bond_length_angstrom": {"mean": 2.472, "standard_error": 0.001, "cells": 6}, "formation_energy_ev_per_atom": {"mean": -0.169, "standard_error": 0.001, "cells": 6}, "reuss_lower_bound_on_youngs_modulus_gpa": null, "neighbours": {"Ge": {"Se": {"number": 4.0, "median_distance_angstrom": 2.378}}, "Sb": {"Se": {"number": 3.104, "median_distance_angstrom": 2.622}}, "Se": {"Ge": {"number": 0.941, "median_distance_angstrom": 2.378}, "Sb": {"number": 0.73, "median_distance_angstrom": 2.622}, "Se": {"number": 0.353, "median_distance_angstrom": 2.355}}}, "spectrum": {"note": "Near and below the gap it includes the defect states that so fast a quench leaves. There one cell's transition can dominate, and so coarse a mesh can exaggerate it. Points that those lowest transitions dominate are left out.", "photon_energy_ev": [1.1, 1.6, 2.1, 2.6, 3.1, 3.6, 4.1, 4.6], "epsilon_2": [0.23, 0.224, 1.4, 4.208, 6.686, 8.239, 8.69, 8.634]}, "each_cells_hse06_gap_between_levels_at_gamma_ev": [1.882, 1.622, 1.727, 1.907, 1.712, 0.638], "hse06_shift_of_the_spectrum_ev": 0.508, "each_cells_refractive_index": [2.653, 2.762, 2.646, 2.722, 2.684, 2.679], "notes_on_the_results": {"why_null": "Values of youngs_modulus_gpa and reuss_lower_bound_on_youngs_modulus_gpa that aren't known to be sound are left out.", "remarks": ["Cell 1 gave no response to a field. As VASP had left it, its gap in r²SCAN is under 0.25 eV, which is too narrow for a finite field.", "HSE06's highest filled and lowest empty levels at Γ may be a defect's.", "HSE06's shift is how much further apart it puts the six levels on each side of the gap, on average, than r²SCAN does.", "Tauc's line is fitted to the cells' mean r²SCAN spectrum of independent electrons, raised by HSE06's shift, where α is 100,000 to 400,000 cm⁻¹.", "The cells that have a spectrum have a mean density of 4.557 g/cm³.", "The index depends on the place and the shape of its cut. With a linear ramp from 0.2 eV below the cut to 0.2 eV above it, in place of the cap, it would be 2.696."]}, "run_times": ["melt and quench on a learned NEP in LAMMPS, and an anneal on PET-MAD-S 1.6, 6 runs (100 atoms): 683 to 1,050 s each on 4 vCPUs (AMD EPYC, Intel Xeon).", "r²SCAN+rVV10 relaxation in our DFT code, 6 runs (100 atoms): 78 to 550 s each on 8 vCPUs (AMD EPYC, Intel Xeon).", "r²SCAN optical spectrum and HSE06 levels in our DFT code, 6 runs (100 atoms): 116 to 152 s each on 16 vCPUs (AMD EPYC)."]}